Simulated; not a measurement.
{"formula": "CsTaN2", "space_group": "I-42d", "property": "band gap", "method": {"name": "HSE06, without phonons or spin–orbit coupling, but for the values that name the coupling", "program": "dft", "known_error": "In our tests on 150 semiconductors to which it gave 1 to 4 eV, HSE06 missed the measured gap by 0.3 eV on average, and was up to about 1 eV too narrow in ionic ones."}, "notes": ["HSE06's band edges were sought on its k-mesh, at points where the ground state's bands lie at or near their edges, and where its own levels pointed to a narrower gap. So a place that symmetry doesn't fix is usually taken from those bands, and is only rough.", "The change that spin–orbit coupling makes to the gap is from HSE06 made self-consistent with it.", "In our tests on 16 gaps under 4 eV, HSE06 with the coupling was 0.2 eV narrower than measured on average, and it can be 1 eV narrower in an ionic crystal.", "Coordinates of k are in the reciprocal axes of the conventional cell."], "values": {"band_gap_eV": 3.2, "gap_type": "indirect", "valence_top_at": "Γ", "conduction_bottom_at": "near k = (0, 0, 0.21)", "least_direct_gap_eV": 3.26, "least_direct_gap_at": "near k = (0, 0, 0.13)", "band_gap_with_spin_orbit_eV": 3.14, "least_direct_gap_with_spin_orbit_eV": 3.19}, "measured": ["Measured on CsTaN2 (Fd-3m): band gap 2.2 eV (powder, diffuse reflectance)."], "structure": {"cell": {"a": 6.212, "c": 8.834}, "sites": [["Cs", "4a", 0, 0, 0], ["Ta", "4b", 0, 0, 0.5], ["N", "8d", 0.4514, 0.25, 0.125]], "relaxed_in": "r²SCAN", "starting_structure": "a calculated one from the Materials Project"}, "ground_state": {"method": "r²SCAN", "program": "dft", "energy_above_hull_meV_per_atom": 0, "band_gap_eV": 2.58, "band_gap_with_spin_orbit_eV": 2.52, "magnetic_order": "none"}, "notes_on_the_results": {"notes": ["At their nearest, the two edges' k-points lie 0.15 Å⁻¹ apart."]}, "run_times": {"this_property": ["HSE06 single point with band energies, 2 runs (8 atoms): 8 s (3×3×3 k-mesh, bands at 2 k-points) and 15 s (75 k-points, bands at 3 k-points) on 16 vCPUs (AMD EPYC).", "HSE06+SOC single point with band energies (8 atoms, 3×3×3 k-mesh, bands at 2 k-points): 47 s on 16 vCPUs (AMD EPYC).", "Together these used 19 vCPU-minutes."]}}